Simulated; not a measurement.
{"formula": "TaVWMo", "space_group": "F-43m", "property": "orbital make-up of the electronic states", "method": {"name": "r²SCAN, with Löwdin's projections of the states", "program": "our DFT code", "known_error": "In our tests on 61 crystals, our DFT code and VASP agreed within 0.05 eV on a centre and 1 point on a share nine times in ten, but another choice of orbitals often changes a share by 10 to 60% of itself, and typically moves a centre by 0.1 eV, or by 0.3 for an early metal's d and 0.7 for a metal's p."}, "notes": ["Our DFT code projects the states on free atoms' orbitals, made orthogonal by Löwdin's method, and our own script averages over energy, so counts and shares are approximate.", "A shell's centre is the mean energy of the middle 80% of its filled states, over all its element's atoms, and its marks are the means around their 10% and 90% points. Its count includes its share of the bonds, so a formally empty shell has one too.", "Energies are from the Fermi level, and states are counted down to −17 eV. A shell may have gaps between its marks, so its centre is a mean and needn't be a level. Weight in a distant band can pull a mark far out, and the centre too.", "Densities of states are of both spins, and are converged to about 5%, except beside narrow peaks and in dips. Those at the Fermi level are averaged over about 0.1 eV, so beside a steep edge they take in its tail.", "The rest of the states lies in shells that aren't named, such as most elements' outer s, or in no orbital, as between the atoms. Most metals' empty p shells aren't projected on, so their neighbours' counts and shares take in part of that weight.", "These states are calculated without spin–orbit coupling, which would split Ta 5d and W 5d."], "values": {"filled_shells": {"Ta 5d": {"electrons_per_atom": 4.0, "centre_eV": -2.07, "lower_mark_eV": -4.2, "upper_mark_eV": -0.4}, "V 3d": {"electrons_per_atom": 3.9, "centre_eV": -1.35, "lower_mark_eV": -3.6, "upper_mark_eV": -0.2}, "W 5d": {"electrons_per_atom": 4.9, "centre_eV": -2.27, "lower_mark_eV": -4.1, "upper_mark_eV": -0.6}, "Mo 4d": {"electrons_per_atom": 5.3, "centre_eV": -2.39, "lower_mark_eV": -4.2, "upper_mark_eV": -0.7}}, "states_at_the_fermi_level_per_eV_per_atom": 0.85, "mean_states_per_eV_per_atom_in_ranges_from_the_fermi_level": {"−1.5 to 0 eV": 1.3, "−0.3 to 0 eV": 1.05, "0 to 0.3 eV": 0.6, "0 to 1.5 eV": 0.47}, "shares_at_the_fermi_level_percent": {"V 3d": 39, "Ta 5d": 20, "Mo 4d": 14, "W 5d": 12, "the rest": 14}, "states_at_the_fermi_level_per_eV_per_atom_of_its_element": {"Ta 5d": 0.67, "V 3d": 1.34, "W 5d": 0.42, "Mo 4d": 0.47}}, "structure": {"cell": {"a": 6.294}, "sites": [["Ta", "4a", 0, 0, 0], ["V", "4c", 0.25, 0.25, 0.25], ["W", "4b", 0.5, 0.5, 0.5], ["Mo", "4d", 0.75, 0.75, 0.75]], "relaxed_in": "r²SCAN", "starting_structure": "a calculated one from the Alexandria database"}, "ground_state": {"method": "r²SCAN", "program": "our DFT code", "energy_above_hull_meV_per_atom": 67, "magnetic_order": "none"}, "notes_on_the_results": {"notes": ["Within 1.5 eV of the Fermi level the density of states, per eV and atom and averaged over about 0.1 eV, is highest (1.62) at −0.60 eV. It stays above half of that from −2.48 to +0.03 eV, which reaches beyond those 1.5 eV. Within 1.5 eV of the Fermi level it is lowest (0.28) at +1.20 eV."]}, "run_times": {"this_property": ["Our DFT code, r²SCAN single point with density of states (4 atoms, 10×10×10 k-mesh, 18×18×18 k-mesh for the density of states): 19 s on 4 vCPUs (AMD EPYC)."]}}